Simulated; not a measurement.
{"formula": "ScZr4Cu", "space_group": "P4/mmm", "property": "magnetic moments under pressure", "method": {"name": "r²SCAN, from cells of slightly less and more volume with the shape and atoms relaxed, at 0 K", "program": "dft", "known_error": "In our tests of r²SCAN on three strongly magnetic metals, the net moment's fall with pressure was within 12% of the measured one in two of them, but three times too small in YFe₂, and in 29 crystals whose d ln m/d ln V was 1 or more, another meta-GGA found no magnetic order in half, and typically differed by a factor of two in the rest."}, "caution": "Some of these results are doubtful; see the notes after them.", "values": {"log_moment_slope_with_log_volume": null, "hydrostatic_bulk_modulus_GPa": 83.7}, "structure": {"cell": {"a": 3.209, "c": 12.583}, "sites": [["Sc", "1a", 0, 0, 0], ["Zr", "2g", 0, 0, 0.364], ["Zr", "2h", 0.5, 0.5, 0.1901], ["Cu", "1d", 0.5, 0.5, 0.5]], "relaxed_in": "r²SCAN", "starting_structure": "a calculated one from the Alexandria database"}, "ground_state": {"method": "r²SCAN", "program": "dft", "energy_above_hull_meV_per_atom": 67, "magnetic_order": "antiferromagnetic", "kind_of_order_is_decided_in_this_method": false}, "notes_on_the_results": {"notes": ["With 2% less and more volume (steps of 0.02 in ln V), and the shape and atoms relaxed, in the same magnetic order, the pressure changes by +1.71 and −1.64 GPa, which is a bulk modulus of 83.7 GPa. Each 1% of volume changes a by 0.33% and c by 0.34%.", "The integral of the spin density's size, which is 0.20 μB per atom, changes by −12.37% when squeezed and by +6.98% when stretched. Those make no single slope, as where the spin state changes. The squeezed side alone gives a d ln m/d ln V of 6.19 and the stretched side 3.49, and neither counts as a result.", "The remaining notes are on the crystal's structure and ground state.", "The magnetic order is undecided, since the lowest states are too close to rank with confidence. DFT often gives a metal weak moments that the real one lacks, so this one's may not be real."]}, "run_times": {"this_property": ["r²SCAN relaxation in a fixed cell, 5 runs (12 atoms, 338 k-points, spin-polarised): from 36 s (1 step) to 96 s (4 steps) on 16 vCPUs, summing to 5.0 min."]}}